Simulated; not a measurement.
{"defect": "Hf in place of In", "place": "4.1 Å into the amorphous In₂O₃ from interface 1, amorphous In₂O₃ under amorphous HfO₂", "stack": "amorphous HfO₂ on amorphous In₂O₃", "series": ["Hf on the In site of amorphous In₂O₃ in a stack of amorphous HfO₂ on amorphous In₂O₃, by its depth at interface 1, amorphous In₂O₃ under amorphous HfO₂"], "model": "The clean cell has 250 atoms and is 11.0 × 11.0 Å in the plane. It repeats 14 Å of amorphous In₂O₃ and 12 Å of amorphous HfO₂, with no vacuum. The periodic stack has 14 Å of amorphous In₂O₃ and 12 Å of amorphous HfO₂, with two abrupt interfaces and no hydrogen. Both glasses were melted and quenched together, with walls to keep their cations from mixing, on the learned potential NEP89, and then annealed on the learned potential PET-MAD, while a restraint kept the layers from polarising along the normal. This one was chosen from 8 that r²SCAN relaxed, by their energies, gaps, built-in fields and odd coordinations. r²SCAN aged it by keeping whichever of 420 local disturbances lowered it without ordering the glass further, and relaxed its atoms and its period at a fixed area. It is one model of many possible local structures.", "method": "Plane-wave PAW DFT in our DFT code, with waves that fade out about a cutoff of 510 eV and end at 561, the one k-point (¼, ¼, ¼) and 0.01 eV of Gaussian smearing. The meta-GGA r²SCAN and the screened hybrid HSE06 each relaxed all the atoms, at a fixed lattice. The learned potential PET-MAD, which knows no charge, relaxed 46 starts near this site and proposed 12 forms. Rough neutral single points, and then the relaxed states' orbitals, suggested which charges could be stable with the Fermi level between about -0.3 and 2.3 eV on HSE06's scale below. No charge past ±4 was tried, nor past ±2 in a cell that differs from the clean one only by an O atom or an added H. r²SCAN relaxed the likeliest forms, and some that were built by rule, with the charge +1 or 0. In each charge that it held, it also relaxed any new form among the lowest two that another learned potential found from those forms and 32 or more distortions. That search had two rounds, whose starts and forms are counted together, repeats included. The second had more and other distortions, and handed up to twice as many forms to r²SCAN. HSE06 relaxed the lowest of them and further starts, with the charge +1 or 0. Each charge's lowest state was then solved again, in every functional, with a free spin and a search for lower electronic states. A charge counts only if it stays at the defect. Its periodic images are removed by this study's own solution of Komsa and Pasquarello's model, with a Gaussian charge and a fitted dipole between layers of calculated permittivity, lined up at the far atoms. As a check, HSE06 relaxed each state again in a cell of twice the area, without that search. A layer's band edges are calculated apart, in the same functional on a k-mesh, and lined up by the potential at its inner atoms. They are the bulk material's, and lack a thin layer's confinement, though a monolayer's are those of the lone sheet. A crystal's have r²SCAN's shift from spin–orbit coupling, which nothing else has, and a glass's lie in the tails of its bands. No energy has vibrations or temperature.", "known_errors": "Against 10 measured levels of dangling bonds at Si and SiC under SiO₂, HSE06 was 0.58 eV off on average (28% of the gap). That failed our check, as it did no better between like cases than predicting no change. On Si its +1/0 levels were on average 0.31 eV too low (28%), and its 0/−1 levels 0.13 eV too high (12%). On SiC those of a C adatom over a second-layer C, which may not be the measured centre, were 2.01 eV too high (62%). Against 46 measured levels of main-group defects in bulk crystals, placed in the middle of such stacks' channels, HSE06 gave a value for 43, and was 0.13 eV off on average (7% of the gap). That missed our marks, but beat predicting no change between like cases. Against 24 measured levels of transition metals placed likewise, HSE06 was 0.18 eV off on average (13% of the gap). That passed our check. Against 9 measured levels in insulators, which are less surely assigned, HSE06 gave a value for 7, and was 0.54 eV off on average (8% of the insulator's calculated gap), mostly too low. That missed our marks, but beat predicting no change between like cases. Against 36 measured valence offsets at insulators, HSE06 was 0.73 eV off on average (36% of their size), mostly too low. That missed our marks, but beat predicting no change between like cases. HSE06's isotropic hyperfine couplings were a median of 22% from 9 measured ones. That missed our marks, but beat predicting no change between like cases. A 4×4 k-mesh moved r²SCAN's formation energies of seven defects by up to 0.03 eV (about 1%) in a stack on Si that is 12 Å wide, and a Si vacancy's by 0.18 eV (about 5%) in one of 11 Å. The search for forms had one round unless the method says two, and it can miss a lower one, above all in a glass. After one round, a harder search put some charge over 0.1 eV lower in r²SCAN in 18 of 70 random defects, by 0.55 eV on average (19% of those formation energies) and up to 1.3. After two, a third round did so in 8 of 50 others, by 0.47 eV on average (23% of those formation energies) and up to 1.0. A state with fewer than two unpaired electrons had our DFT code's light search for lower electronic states, and its standard one lowered none of 180 such states. In 139 defects, VASP's r²SCAN levels on the same structures differed by 0.02 eV on average (0.8% of the first layer's HSE06 gap).", "notes": ["None of the other charges that were tried gave HSE06 a deep level in that range. This cell can't show a shallow level."], "conventions": "Edges, levels and orbitals count from each functional's own valence edge of amorphous In₂O₃, where that layer comes nearest to the defect. A formation energy has the Fermi level there, and exchanges atoms with hcp Hf and tetragonal In. A solid element has its r²SCAN structure, a dense k-mesh, and no spin unless it's Cr, Mn, Fe, Co or Ni. A hybrid's energy for a metal is a doubtful zero, as the program often warned there of an unstable state, and its search lowered Co and Ni by 0.1 to 0.3 eV an atom. Atoms keep their numbers in the clean stack. The near atoms' places count from the defect's centre, with z across the layers. Each is at its periodic image nearest that, so a bond may cross the cell's edge. An IAO charge is an atom's charge in our DFT code's intrinsic atomic orbitals.", "the_site_in_the_clean_stack_in_HSE06": {"atoms": [{"atom": "In7", "bonds_angstrom": ["O 2.167", "O 2.182", "O 2.218", "O 2.218", "O 2.248", "O 2.284"], "iao_charge": 1.23}]}, "band_edges_eV": {"HSE06": {"amorphous In₂O₃": {"valence": 0.0, "conduction": 2.04}, "amorphous HfO₂": {"valence": -0.23, "conduction": 5.32}}, "HISS": {"amorphous In₂O₃": {"valence": 0.0, "conduction": 2.96}, "amorphous HfO₂": {"valence": -0.26, "conduction": 6.1}}, "TASK": {"amorphous In₂O₃": {"valence": 0.0, "conduction": 2.02}, "amorphous HfO₂": {"valence": -0.23, "conduction": 5.09}}, "r²SCAN": {"amorphous In₂O₃": {"valence": 0.0, "conduction": 1.12}, "amorphous HfO₂": {"valence": -0.22, "conduction": 4.22}}}, "lowest held charges as the Fermi level rises through the gap of amorphous In₂O₃": {"HSE06": ["+1"], "HISS": ["+1"], "TASK": ["+1"], "r²SCAN": ["+1"]}, "charge_states": [{"charge": "+1", "formation_energy_eV": {"HSE06": -8.09, "HISS": -8.92, "r²SCAN": -7.09}, "in_HSE06": {"net_spin_moment_mu_B": 0, "atoms": [{"atom": "Hf251", "bonds_angstrom": {"O61": 2.053, "O88": 2.058, "O115": 2.096, "O84": 2.129, "O85": 2.179, "O121": 2.244}, "iao_charge": 1.66}, {"atom": "In13", "bonds_angstrom": {"O60": 2.05, "O185": 2.053, "O56": 2.103, "O84": 2.104, "O174": 2.226}, "iao_charge": 1.18, "iao_charge_in_the_clean_stack": 1.19}, {"atom": "O90", "bonds_angstrom": {"In38": 2.103, "In1": 2.124, "Hf146": 2.233}, "bond_angles_degrees": [104.4, 106.2, 106.3], "iao_charge": -0.83, "iao_charge_in_the_clean_stack": -0.81}], "new_bonds_angstrom": {"In13–O174": 2.23, "O61–Hf251": 2.05, "O84–Hf251": 2.13, "O85–Hf251": 2.18, "O88–Hf251": 2.06, "O115–Hf251": 2.1, "O121–Hf251": 2.24}, "broken_bonds_angstrom": {"In13–O90": 2.87}, "largest_move_of_a_host_atom_angstrom": {"within 5 Å": 0.48, "beyond": 0.2}, "included_correction_for_periodic_images_eV": 0.05, "near_atoms_angstrom": {"Hf251": [0.0, 0.0, 0.0], "O61": [-1.83, -0.72, 0.59], "O88": [0.91, -1.83, -0.28], "O115": [0.6, 1.92, 0.59], "O84": [0.34, -0.49, 2.04], "O85": [1.47, 0.33, -1.58], "O121": [-1.17, 0.02, -1.91], "In5": [-3.01, 1.02, 0.77], "In47": [1.03, -2.52, 1.85], "O239": [-2.02, 2.59, -0.45], "In49": [0.37, -0.21, -3.36], "O202": [-1.92, 1.37, 2.46], "In34": [2.76, -1.5, -1.44], "In24": [-1.51, -0.5, 3.28], "In18": [-0.37, 2.78, 2.42], "O87": [-0.71, -3.48, 1.17], "In8": [0.06, 3.69, -0.66], "In13": [1.57, 0.04, 3.67], "In1": [2.8, 3.15, 1.13], "O60": [0.62, 1.82, 4.01], "O185": [2.51, -1.75, 3.31], "O174": [0.13, -1.36, 4.65], "O90": [3.47, 1.98, 2.77], "O56": [2.87, 0.82, 5.12], "Hf146": [2.51, 2.91, 4.55], "In38": [-5.46, 2.35, 2.95]}}, "change of HSE06's formation energy in a cell of twice the area, eV": 0.02, "higher_forms_without_the_electronic_search": {"HSE06": [{"eV_higher": 0.22, "net_spin_moment_mu_B": 0, "new_bonds_angstrom": {"O61–Hf251": 2.14, "O84–Hf251": 2.16, "O85–Hf251": 2.13, "O88–Hf251": 2.17, "O115–Hf251": 2.16, "O121–Hf251": 2.28, "O239–Hf251": 2.32}, "broken_bonds_angstrom": {"In24–O61": 2.84, "In44–O239": 3.54}}], "r²SCAN": [{"eV_higher": 0.09, "net_spin_moment_mu_B": 0, "new_bonds_angstrom": {"In44–O111": 2.42, "O61–Hf251": 2.15, "O84–Hf251": 2.17, "O85–Hf251": 2.13, "O88–Hf251": 2.16, "O115–Hf251": 2.16, "O121–Hf251": 2.27, "O239–Hf251": 2.31}, "broken_bonds_angstrom": {"In24–O61": 2.86, "In44–O239": 3.59}}]}}], "to_add_to_HSE06's_formation_energies_eV": {"with In from amorphous In₂O₃ that is in equilibrium with the element O": -3.71, "with Hf from amorphous HfO₂ that is in equilibrium with the element O": 10.39}, "charges_tried_and_not_held": {"HSE06": {"0": "an electron lay in the stack's own empty states, wholly or in part"}, "r²SCAN": {"0": "an electron lay in the stack's own empty states, wholly or in part"}}, "agreement_of_the_functionals": {"formation_energies_of_one_sign": "1 of 1"}, "run_times": ["r²SCAN relaxation in our DFT code, 8 runs (250 atoms): 114 to 992 s each on 16 vCPUs (AMD EPYC, AMD EPYC 9755, Intel Xeon).", "search of the defect's forms with the learned potential PET-MAD, 2 runs (250 atoms): 163 to 236 s each on 16 vCPUs (AMD EPYC).", "r²SCAN single point with a search for lower states in our DFT code, 2 runs (250 atoms): 163 to 321 s each on 32 vCPUs (AMD EPYC).", "r²SCAN rough single points on the proposed forms in our DFT code, 3 runs (250 atoms): 166 to 270 s each on 16 vCPUs (AMD EPYC, Intel Xeon).", "relaxations with a learned potential, and not DFT, 2 runs (250 atoms): 10 to 14 s each on one shared H100.", "HSE06 relaxation in our DFT code (250 atoms): 29 s on one H200.", "HSE06 single point with a search for lower states in our DFT code (250 atoms): 55 s on one H200.", "HSE06 relaxation in our DFT code, 4 runs (250 to 500 atoms): 23 to 63 s each on one H100.", "HSE06 single point with a search for lower states in our DFT code (250 atoms): 60 s on one H100.", "HISS single point with a search for lower states in our DFT code (250 atoms): 81 s on one H100.", "HISS single point with a search for lower states in our DFT code (250 atoms): 83 s on one H200.", "TASK single point with a search for lower states in our DFT code (250 atoms): 19 s on one H100.", "TASK single point with a search for lower states in our DFT code (250 atoms): 154 s on 32 vCPUs (AMD EPYC).", "HSE06 relaxation in our DFT code (500 atoms): 877 s on 60 vCPUs (Intel Xeon)."]}